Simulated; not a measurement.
{"what": "The passage of one Zr atom through monolayer h-BN with a six-atom hole (one ring).", "series": ["Metals through monolayer h-BN with a six-atom hole (one ring) (the metal changes)", "Zr through openings in monolayer h-BN (the opening changes)", "Zr through sheets with a six-atom hole (one ring) (the sheet changes)"], "method": "Plane-wave PAW DFT in our DFT code, with a smooth cutoff about 510 eV, Gaussian smearing of 0.01 eV, a dipole correction and a search for lower electronic states at each minimum and top. Structures, and every value that names no other method, are from r²SCAN+rVV10 on Γ alone, at its own lattice constant. The values of HSE06+rVV10, rev-vdW-DF2, RPBE are single points at those structures, and not their own minima or saddles. HSE06's rVV10 has our DFT code's own fitted damping. RPBE has no dispersion. The periodic cell is neutral, with one guest, and the sheet free-standing, with no substrate, metal film or field. Energies are static, with no zero-point or thermal terms, and with collinear spin and no spin–orbit coupling.", "search": "The learned potential PET-MAD-S 1.6 proposed the structures: it dropped the atom on up to ten spots of each face (or of one, where they're alike) and put it at 16 random places in the sheet, all within 3.5 Å of the defect's middle. The minima and tops given here were then relaxed in r²SCAN+rVV10, with every atom free and the cell fixed, the tops by a climbing elastic band. The atom was also dropped into the widest channel in r²SCAN+rVV10 itself. The path is the lowest over all those hops, which may be joined through copies by symmetry. Hops that looked far lower than the highest weren't climbed. No path was tried on which the atom stays behind in place of one of the sheet's, so a lower route may exist.", "lab_check": "The barriers are unchecked, as we found no measured one for a metal's passage through a known opening. Against related measurements, mostly on supported sheets or bulk crystals, r²SCAN+rVV10 missed two of our marks. Taking a top under the free atom's energy plus 0.3 eV as passable, it gave 4 of 5 reported outcomes (3 of them inferred with DFT's help), but not the only one that was blocked, Au at bilayer silica. For K on graphene it gave a binding 46% (0.46 eV) stronger, and a height just over 7% lower, than those on graphite, against marks of 25% and 7%. It met our marks on 6 bond lengths in graphene's holes (1.2% off on average; 4 are EXAFS fits of N-doped carbon powders) and on adatoms' sites and magnetism (5 of 6 right, but not Co's site).", "known_errors": "The search can miss a lower path or minimum. A second one, with other random starts and twice the effort, moved 5 of 58 random cases' barriers by over 0.1 eV: one down by 0.4 eV (53%), and four up by 8 to 14%. Another learned potential led DFT to a barrier over 0.1 eV lower in 2 of 27 (by 4 to 5%), and to such a deeper minimum in 1 of 28 (by 7% of its binding). Cells about twice as large moved 10 barriers by 0.05 eV on average (1.5% of their mean, but 45% of the smallest), and their binding energies by up to 7%, though the cases that depend most on the k-mesh weren't among them. In 4 cases VASP, on the same structures, differed by up to 0.02 eV in the barrier (at most 8%) and up to 0.13 eV in the binding energy (29% of that one).", "definitions": "A minimum counts if the guest has pulled none of the sheet's atoms from its place and lies within 4.3 Å of the defect's axis, or else only where no other was found. A landing is the lowest such one that an atom dropped from that side relaxed into, which can lie within the sheet, or at which the proposed paths stopped at over 0.5 Å from the middle on that side, if the way from there has the same top. A barrier is the path's top over that landing, so it leaves out the energy to get away again afterwards. The binding energy is the free atom's and the empty sheet's, less that of the deepest minimum that counts, which needn't lie on the path. A height is over the sheet's middle plane, as that lies about the atom. The solid metal is hcp Zr.", "empty_sheet": {"cell": "B33N33", "unstrained_lattice_constant_A": 2.499, "faces_are_alike": true, "widest_straight_channel_radius_to_the_nuclei_A": 2.84, "buckling_A": 0.01, "cell_moment_muB": {"r²SCAN+rVV10": 0.0, "HSE06+rVV10": 0.0, "rev-vdW-DF2": 0.0, "RPBE": 0.0}, "highest_filled_and_lowest_empty_level_from_the_upper_vacuum_eV": {"r²SCAN+rVV10": [-5.41, -2.42], "HSE06+rVV10": [-6.14, -2.23]}, "about": "This is the lowest form that was found from starts near the plain cut. One whose atoms have hopped to other sites could be lower.", "largest_move_as_the_opening_relaxed_A": 0.33}, "free_atom_moment_muB": {"r²SCAN+rVV10": 4.0, "HSE06+rVV10": 4.0, "rev-vdW-DF2": 2.0, "RPBE": 2.0}, "outcome": "From above the atom relaxes as far as it does from below, so no barrier was found on the way in. What holds it back is the depth of its minimum. In r²SCAN+rVV10 the opening holds the atom 7.1 eV more tightly than the perfect sheet does, so getting away costs more than passing.", "energies": {"barrier_from_above_eV": {"r²SCAN+rVV10": 0.0}, "binding_energy_eV": {"r²SCAN+rVV10": 8.1, "HSE06+rVV10": 8.23, "rev-vdW-DF2": 8.24, "RPBE": 7.63}, "deepest_minimum_over_the_solid_metal_eV": {"r²SCAN+rVV10": -2.14}, "deepest_minimum_over_an_adatom_on_the_perfect_sheet_eV": {"r²SCAN+rVV10": -7.08, "HSE06+rVV10": -7.12, "rev-vdW-DF2": -7.16, "RPBE": -7.16}}, "agreement": {"binding_energy": "The 4 functionals span 0.61 eV (8% of r²SCAN+rVV10's value), and agree on the sign."}, "landing_from_above": {"height_A": -0.0, "nearest_neighbours_A": {"N": [2.41]}, "guest_hirshfeld_moment_muB": 1.38, "guest_bader_charge_e": 1.64, "largest_move_of_a_sheet_atom_A": 0.27, "cell_moment_muB": {"r²SCAN+rVV10": 2.0, "HSE06+rVV10": 2.0, "rev-vdW-DF2": 2.0, "RPBE": 2.0}, "highest_filled_and_lowest_empty_level_from_the_upper_vacuum_eV": {"r²SCAN+rVV10": [-5.21, -3.86], "HSE06+rVV10": [-5.61, -3.78]}}, "deepest_minimum": {"height_A": 0.0, "nearest_neighbours_A": {"N": [2.19], "B": [2.43]}, "guest_hirshfeld_moment_muB": 1.23, "guest_bader_charge_e": 1.58, "largest_move_of_a_sheet_atom_A": 0.33, "cell_moment_muB": {"r²SCAN+rVV10": 2.0, "HSE06+rVV10": 2.0, "rev-vdW-DF2": 2.0, "RPBE": 2.0}, "highest_filled_and_lowest_empty_level_from_the_upper_vacuum_eV": {"r²SCAN+rVV10": [-4.61, -3.28], "HSE06+rVV10": [-5.04, -3.2]}}, "structures": {"about": "Cartesian positions in Å, from r²SCAN+rVV10, of the guest and of 24 of the sheet's atoms about its way.", "cell": [[14.996, 0.0, 0.0], [-7.498, 12.987, 0.0], [0.0, 0.0, 14.0]], "empty": ["B -1.15 3.59 0.00", "N 0.00 2.84 0.00", "B 2.54 -2.80 0.00", "N 3.76 -3.61 0.00", "N 2.46 -1.42 0.00", "B 2.79 1.61 0.00", "N 3.77 0.70 0.00", "B 1.15 3.59 0.00", "N 2.49 2.91 0.01", "B 3.69 -0.80 0.00", "N 5.00 -1.45 0.00", "B 5.03 1.44 0.00", "B 3.77 3.64 0.01", "N -3.77 0.70 0.00", "B -1.27 -5.08 0.00", "B -2.54 -2.80 0.00", "N -1.28 -3.61 0.00", "B -3.69 -0.80 0.00", "N -2.46 -1.42 0.00", "B -2.79 1.61 0.00", "N -2.49 2.91 -0.01", "B 1.27 -5.08 0.00", "B 0.00 -3.22 0.00", "N 1.28 -3.61 0.00"], "landing_from_above": ["Zr 0.25 -0.15 0.00", "B -1.18 3.53 -0.01", "N 0.01 2.75 0.00", "B 2.46 -2.80 -0.01", "N 3.71 -3.57 -0.01", "N 2.34 -1.35 0.00", "B 2.58 1.50 0.02", "N 3.74 0.73 0.02", "B 1.19 3.55 0.01", "N 2.50 2.89 0.02", "B 3.66 -0.73 0.01", "N 4.95 -1.43 0.00", "B 5.01 1.45 0.02", "B 3.76 3.62 0.02", "N -3.73 0.72 0.00", "B -1.25 -5.06 -0.01", "B -2.48 -2.81 0.00", "N -1.25 -3.61 -0.01", "B -3.65 -0.74 0.00", "N -2.38 -1.39 0.00", "B -2.55 1.47 0.00", "N -2.49 2.87 -0.01", "B 1.25 -5.06 -0.02", "B -0.01 -2.98 -0.01", "N 1.24 -3.60 -0.02"], "deepest_minimum": ["Zr 0.43 -0.49 0.00", "B -1.16 3.58 0.01", "N -0.01 2.79 0.00", "B 2.48 -2.87 0.00", "N 3.74 -3.60 0.00", "N 2.40 -1.42 0.00", "B 2.56 1.47 0.00", "N 3.74 0.71 0.00", "B 1.19 3.55 0.00", "N 2.49 2.87 0.00", "B 3.69 -0.75 0.00", "N 4.97 -1.45 0.00", "B 5.00 1.44 0.00", "B 3.74 3.61 0.00", "N -3.77 0.70 0.00", "B -1.24 -5.04 0.00", "B -2.44 -2.81 0.00", "N -1.21 -3.60 0.00", "B -3.65 -0.78 0.00", "N -2.38 -1.37 0.00", "B -2.82 1.63 0.01", "N -2.49 2.92 0.01", "B 1.25 -5.07 0.00", "B 0.03 -2.89 0.00", "N 1.26 -3.64 0.00"]}, "run_times": ["relaxation with r²SCAN+rVV10 in our DFT code (2 atoms): 4 s on 8 vCPUs (AMD EPYC).", "starting structures, relaxed by the learned potential PET-MAD-S 1.6 (66 atoms): 75 s on 4 vCPUs (AMD EPYC).", "r²SCAN+rVV10 relaxations in our DFT code, with searches for lower electronic states, 22 runs (66 to 67 atoms): 25 to 929 s each on 16 vCPUs (AMD EPYC, Intel Xeon).", "a search for resting places and paths, by the learned potential PET-MAD-S 1.6 (67 atoms): 179 s on 8 vCPUs (AMD EPYC).", "single points in our DFT code, with searches for lower electronic states, by r²SCAN+rVV10, rev-vdW-DF2, RPBE, 4 runs (1 to 67 atoms): 45 to 244 s each on 16 vCPUs (AMD EPYC, Intel Xeon).", "HSE06+rVV10 single point in our DFT code, started from r²SCAN+rVV10's, with searches for lower electronic states, 2 runs (67 atoms): 26 to 35 s each on one H100.", "HSE06+rVV10 single point in our DFT code, started from r²SCAN+rVV10's, with searches for lower electronic states, 2 runs (1 to 66 atoms): 21 to 25 s each on one H200.", "r²SCAN+rVV10 single points of the free atom in our DFT code, from 2 starts of its spin, with searches for lower electronic states (1 atoms): 140 s on 8 vCPUs (AMD EPYC).", "rev-vdW-DF2 single points of the free atom in our DFT code, from 2 starts of its spin, with searches for lower electronic states (1 atoms): 121 s on 8 vCPUs (AMD EPYC).", "RPBE single points of the free atom in our DFT code, from 2 starts of its spin, with searches for lower electronic states (1 atoms): 100 s on 8 vCPUs (AMD EPYC).", "HSE06+rVV10 single points of the free atom in our DFT code, from 2 starts of its spin, with searches for lower electronic states (1 atoms): 246 s on 8 vCPUs (AMD EPYC).", "r²SCAN+rVV10 relaxation of the solid metal in our DFT code (2 atoms): 12 s on 8 vCPUs (AMD EPYC)."]}